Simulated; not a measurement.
{"formula": "Ba3GaS4Br", "space_group": "Pnma", "property": "band gap", "method": {"name": "HSE06, without phonons or spin–orbit coupling, but for the values that name the coupling", "program": "dft", "known_error": "In our tests on crystals other than halides to which it gave 4 to 6 eV, HSE06 missed 14 measured band gaps by 0.4 eV on average, nearly always too narrow, and 28 edges of absorption by as much, either way."}, "structure": {"cell": {"a": 12.38, "b": 9.638, "c": 8.455}, "sites": [["Ba", "4c", 0.0244, 0.25, 0.0845], ["Ba", "8d", 0.164, 0.0198, 0.5864], ["Ga", "4c", 0.3936, 0.25, 0.8093], ["S", "4c", 0.2136, 0.25, 0.8593], ["S", "4c", 0.4925, 0.25, 0.0355], ["S", "8d", 0.0724, 0.549, 0.1869], ["Br", "4c", 0.267, 0.25, 0.3293]], "relaxed_in": "r²SCAN+rVV10", "starting_structure": "a measured one from the Crystallography Open Database"}, "values": {"band_gap_eV": 4.07, "gap_type": "direct", "valence_top_at": "Γ", "conduction_bottom_at": "Γ", "least_direct_gap_eV": 4.07, "band_gap_with_spin_orbit_eV": 4.05}, "ground_state": {"method": "r²SCAN+rVV10", "program": "dft", "energy_above_hull_meV_per_atom": 0, "band_gap_eV": 3.48, "magnetic_order": "none"}, "notes_on_the_results": {"notes": ["The gap with spin–orbit coupling is HSE06's, less the 0.02 eV that the coupling takes from the gap in r²SCAN on this structure."]}, "run_times": {"this_property": ["HSE06 single point with band energies (36 atoms, 4 k-points, bands at 5 k-points): 29 s on 32 vCPUs (AMD EPYC).", "r²SCAN single point (36 atoms, 12 k-points): 26 s on 4 vCPUs (AMD EPYC).", "r²SCAN single point (36 atoms, 54 k-points): 11 s on 16 vCPUs (AMD EPYC).", "r²SCAN single point with band energies, 2 runs (36 atoms, 12 k-points): 11 s (bands at 4 k-points) and 35 s (bands at 47 k-points) on 16 vCPUs (AMD EPYC).", "r²SCAN+SOC single point with band energies (36 atoms, 12 k-points, with a search for the band edges over many further k-points): 92 s on 16 vCPUs (AMD EPYC).", "Together these used 57 vCPU-minutes.", "Of these, the runs added for a study of the band edges with spin–orbit coupling (methods run: r²SCAN, r²SCAN+SOC) used 41 vCPU-minutes.", "A calculation may also rest on runs that weren't added for it."]}}